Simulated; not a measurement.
{"formula": "Ca2ScZrBi4", "space_group": "P2/m", "property": "plasma frequency and Fermi velocity", "method": {"name": "r²SCAN+rVV10", "program": "The DFT code and BoltzTraP2 26.3.1", "known_error": "In our tests on 28 metals, its plasma frequencies missed the measured ones by 13% in the median and were mostly too high, most of all in the magnets Fe and FeSn, at 1.7 and 2.6 times the measured."}, "notes": ["BoltzTraP2 interpolated the bands from 257 irreducible k-points. The sums over the Fermi surface are at 300 K, without spin–orbit coupling. The plasma frequency is Drude's, unscreened. All electrons are taken to have one mean free path λ, which isn't calculated. Correlations that make electrons heavier are left out."], "values": {"plasma_frequency_eV": 2.92, "rms_fermi_velocity_1e5_m_per_s": 6.09, "resistivity_times_mean_free_path_1e-16_ohm_m2": 37.3, "lowest_plasma_frequency_eV": 2.23, "highest_plasma_frequency_eV": 3.23, "resistivity_times_mean_free_path_along_best_axis_1e-16_ohm_m2": 29.3, "resistivity_times_mean_free_path_along_worst_axis_1e-16_ohm_m2": 71.8}, "structure": {"cell": {"a": 7.462, "b": 4.298, "c": 7.832, "beta": 108.42}, "sites": [["Ca", "1a", 0, 0, 0], ["Ca", "1e", 0.5, 0.5, 0], ["Sc", "1f", 0, 0.5, 0.5], ["Zr", "1g", 0.5, 0, 0.5], ["Bi", "2m", 0.2432, 0, 0.7272], ["Bi", "2n", 0.2578, 0.5, 0.2725]], "relaxed_in": "r²SCAN+rVV10", "starting_structure": "a calculated one from the Alexandria database"}, "ground_state": {"method": "r²SCAN+rVV10", "program": "dft", "energy_above_hull_meV_per_atom": 16, "magnetic_order": "none"}, "notes_on_the_results": {"notes": ["The plasma frequency is 3.23 eV along b, 3.18 along a and 2.23 normal to the ab plane, with a root mean square of 2.92. On their own k-mesh, these sums have 0.26 states per eV and atom at the Fermi level.", "The resistivity times λ is 29.3 × 10⁻¹⁶ Ω m² along b, 30.9 along a and 71.8 normal to the ab plane, with a harmonic mean of 37.3."]}, "run_times": {"this_property": ["r²SCAN+rVV10 single point with band energies, 3 runs (8 atoms, 200 k-points): from 12 s (bands at 98 k-points) to 17 s (bands at 320 k-points) on 16 vCPUs (AMD EPYC), summing to 44 s.", "BoltzTraP2, band interpolation and Boltzmann transport, 2 runs (8 atoms, 5 bands): 3 s (98 irreducible k-points) and 3 s (257 irreducible k-points) on 4 vCPUs (AMD EPYC).", "Together these used 12 vCPU-minutes."]}}